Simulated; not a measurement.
{"formula": "Mg3In2Se6", "space_group": "R3", "property": "surface energy and band edges", "of": {"face": "(1 0 -1 1)", "terminations": ["half a plane of Se, with Mg at 0.66 Å and Se at 0.98 Å beneath it as cut", "half a plane of Se, with Se at 0.95 Å and Mg at 1.25 Å beneath it as cut"]}, "method": {"name": "r²SCAN+rVV10 on a slab, with HSE06 for the band edges that are marked so", "program": "dft", "known_error": "We haven't tested such a face's values against measurement."}, "notes": ["The surface stress is rough: in our test on one face of a metal, it went from 0.8 to 1.9 N/m with the mesh and the thickness.", "The cut leaves half of one plane on each side, and a face that ends in a whole plane can have very different values.", "The cut breaks 4.9 Mg–Se (2.48 to 2.60 Å) and 2.0 In–Se (2.60 Å) bonds per nm², for the two new faces together.", "The slab's two sides differ, so its energy and stress are their means, and any pair of numbers is in the order of the terminations.", "The slab is bare and stoichiometric. A learned potential (PET-OMat) chose its cut and starting positions, from which r²SCAN+rVV10 relaxed it, with its middle held. A reconstruction may have been missed.", "The remaining notes are on the crystal's structure and ground state.", "The gap in r²SCAN+rVV10 is typically 20 to 30% too narrow, by our tests."], "caution": "Some of these results are doubtful; see the notes after them.", "values": {"mean_surface_energy_J_per_m2": 0.72, "ionisation_energy_eV": null, "electron_affinity_eV": null, "mean_tensile_surface_stress_averaged_over_directions_N_per_m": 0.3, "outer_atoms_move_out_from_slab_middle_A": [{"Se": 0.15}, {"Se": -0.24}]}, "structure": {"cell": {"a": 7.226, "c": 20.198}, "sites": [["Mg", "9b", 0.0021, 0.3171, 0], ["In", "3a", 0, 0, 0.1636], ["In", "3a", 0, 0, 0.4993], ["Se", "3a", 0, 0, 0.2941], ["Se", "3a", 0, 0, 0.6287], ["Se", "3a", 0, 0, 0.9525], ["Se", "9b", 0.0223, 0.3542, 0.4614]], "relaxed_in": "r²SCAN+rVV10", "starting_structure": "a calculated one, made by putting other elements into a structure from the Materials Project or the Crystallography Open Database and relaxing it with the learned potential PET-OMat", "slab": {"atoms": 66, "thickness_A": 17.9, "surface_cell": {"a": 7.92, "b": 12.93, "gamma": 95.9}}}, "ground_state": {"method": "r²SCAN+rVV10", "program": "dft", "energy_above_hull_meV_per_atom": 39, "magnetic_order": "none"}, "notes_on_the_results": {"notes": ["Once relaxed, the slab seems to have an electric field inside, which tilts its levels from one face to the other. So its levels are unreliable, and aren't given as values.", "Relaxing forms new Se–Se bonds of 2.39 Å.", "It moves Mg atoms by up to 1.6 Å, so the values are of a face that has rearranged, and may no longer end as it was cut.", "The slab has no gap, because its faces have states of their own or charge passes between them. Moments or a larger reconstruction could open a gap and lower the energy.", "Another cut of this face, which the learned potential puts about as low or lower, wasn't calculated to the end or failed a check."]}, "run_times": {"this_property": ["The learned potential PET-OMat, first guess at the structure, which DFT may not use (11 atoms): 13 s on 4 vCPUs (Intel Xeon).", "The learned potential PET-OMat, screening and relaxations of candidate slabs, 4 runs (at most 128 atoms): from 67 s (1 face) to 4.5 min (13 faces) on 16 vCPUs, summing to 8.0 min.", "r²SCAN+rVV10 single point, 32 runs: from 14 s (22 atoms, 24 k-points) to 11 min (110 atoms, 24 k-points, cell with vacuum) on 16 vCPUs (Intel Xeon), summing to 65 min.", "r²SCAN+rVV10 single point, 2 runs (11 atoms): 19 s (42 k-points) and 24 s (45 k-points) on 4 vCPUs (Intel Xeon).", "r²SCAN+rVV10 single point, 3 runs: from 36 s to 61 s (both of those: 33 atoms, 6 k-points, cell with vacuum) on 4 vCPUs, summing to 2.4 min.", "r²SCAN+rVV10 relaxation in a fixed cell (33 atoms, 6 k-points, cell with vacuum, 5 steps): 37 s on 16 vCPUs (AMD EPYC).", "r²SCAN+rVV10 relaxation in a fixed cell (33 atoms, 6 k-points, cell with vacuum, 7 steps): 5 s on one H100 GPU.", "r²SCAN+rVV10 relaxation in a fixed cell, 7 runs (cell with vacuum): from 73 s (55 atoms, 6 k-points, 6 steps) to 12 min (110 atoms, 6 k-points, 14 steps) on 16 vCPUs (Intel Xeon), summing to 28 min.", "r²SCAN+rVV10 single point with band energies, 3 runs (6 k-points, cell with vacuum): from 2.2 min (55 atoms, bands at 17 k-points) to 6.2 min (110 atoms, bands at 14 k-points) on 16 vCPUs (Intel Xeon), summing to 11 min.", "r²SCAN+rVV10 single point with band energies, 2 runs (11 atoms, bands at 1 k-point): 8 s (25 k-points) and 11 s (50 k-points) on 4 vCPUs (Intel Xeon).", "HSE06 single point, 5 runs: from 52 s (11 atoms, 50 k-points) to 14 min (66 atoms, 4 k-points, cell with vacuum) on 16 vCPUs (Intel Xeon), summing to 24 min.", "Together these used 37 vCPU-hours and 5 s of an H100.", "These runs were for 7 cuts of its faces together."]}}